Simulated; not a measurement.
{"material": "amorphous Al₅₁Y₂₅Hf₂₄ oxide", "family": "amorphous high-κ oxides", "design": {"base": "Al", "second": "Y", "second_percent": 25, "third": "Hf", "third_percent": 24, "fourth": null, "fourth_percent": 0, "nitrogen": 0}, "nominal_atomic_percent": {"Al": 19.47, "Hf": 9.16, "O": 61.83, "Y": 9.54}, "method": "One cell of this glass, which learned potentials quenched from the melt and DFT then relaxed. One cell's values scatter about the glass's. Springs kept the hot anions from pairing. So fast a quench leaves more disorder than a real glass has, and the composition may really crystallise or unmix. VASP then calculated the cells in r²SCAN+rVV10 at one k-point, without spin. A cell counts as relaxed if no force is over 0.15 eV/Å. A learned potential proposes how the ions follow a strain or a field, and directions in which it slides are pinned. That can leave one cell's modulus a fifth too high. The moduli are Voigt's averages, an upper bound. Neighbours are counted within 1.32 times the cation's usual distance to its three nearest anions, and their means are over the cations. The mean bond length averages each kind of bond's median. The formation energy is from the elements' crystals and molecules, whose runs had their own cutoff and k-meshes, with no correction. The electrons' responses are plain r²SCAN's. The spectrum is of independent electrons on a finer mesh, with the empty bands raised by HSE06's shift. Tauc's line is fitted where α is 30,000 to 200,000 per cm, and no gap is given where it ends well below the cells' lowest transitions. The index is at 633 nm, from ε∞ in a finite field, with that spectrum's dispersion.", "check_against_measurements": {"summary": "Against measurements on dense films and bulk glasses of oxides and oxynitrides, this method's mean error, and its root-mean-square error in a change, were: density 1% low and 5% (45 cases); Young's modulus 18% low and 21% (29 cases); index 1% high and 3% (34 cases); dielectric constant κ 3% low and 37% (76 cases); Tauc gap 13% low and 23% (31 cases, and 1 with no value). Over amorphous materials of all sorts, they were 1% high and 2% for 50 bond lengths, and 1% high and 13% for 53 coordination numbers. No formation energy or thermal conductivity was compared.", "properties": {"density": {"bar": "met", "least_change_taken_as_resolved": "12%"}, "Young's modulus": {"bar": "missed, with an error in a change of 21% (23% among films), against a bar of 11% and 64% for predicting no change", "least_change_taken_as_resolved": "26%"}, "refractive index": {"bar": "missed, with an error in a change of 4.1% among films, against a bar of 3.5% and 19% for predicting no change", "least_change_taken_as_resolved": "7%"}, "dielectric constant κ": {"bar": "missed, with an error in a change of 37% (45% among films), against a bar of 15% and 90% for predicting no change", "least_change_taken_as_resolved": "57%"}, "Tauc gap": {"bar": "missed, with an error in a change of 23%, against a bar of 9% and 39% for predicting no change", "least_change_taken_as_resolved": "26%"}, "mean bond length": {"bar": "missed, with an error in a change of 2.7% among films, against a bar of 2% and 22% for predicting no change", "least_change_taken_as_resolved": "4%"}, "mean coordination number": {"bar": "missed, with an error in a change of 13% (15% among films), against a bar of 10% and 69% for predicting no change", "least_change_taken_as_resolved": "17%"}}}, "atoms_in_the_cell": {"Al": 20, "Hf": 9, "O": 63, "Y": 10}, "density_g_per_cm3": 5.477, "youngs_modulus_gpa": 122.567, "mean_coordination": 5.385, "mean_bond_length_angstrom": 2.028, "formation_energy_ev_per_atom": -3.516, "static_dielectric_constant": 13.885, "refractive_index": 1.871, "tauc_gap_ev": 5.812, "bulk_modulus_gpa": 111.758, "shear_modulus_gpa": 46.525, "electronic_dielectric_constant": 3.424, "hse06_gap_between_levels_at_gamma_ev": 5.455, "failures": [], "structure_from_the_learned_potential": {"cubic_cell_side_angstrom": 10.706, "positions_angstrom": {"Al": [[2.664, 8.761, 6.245], [8.298, 9.448, 4.592], [5.219, 6.628, 8.96], [0.983, 0.487, 1.995], [9.962, 4.811, 6.327], [1.716, 6.223, 5.575], [10.563, 4.928, 3.341], [5.66, 9.567, 5.864], [10.094, 2.112, 7.5], [0.479, 2.387, 4.459], [2.086, 0.579, 7.996], [5.252, 1.545, 6.811], [1.78, 7.491, 8.672], [5.692, 0.473, 3.542], [3.116, 0.73, 4.549], [2.991, 5.256, 9.505], [0.283, 10.586, 5.784], [6.01, 2.536, 1.616], [2.531, 8.632, 0.928], [4.469, 0.442, 1.091]], "Hf": [[4.253, 7.901, 3.801], [2.2, 3.87, 1.759], [8.188, 7.84, 1.273], [10.48, 6.162, 10.676], [3.974, 2.378, 9.518], [5.091, 5.949, 1.517], [2.675, 3.527, 6.647], [4.529, 9.58, 9.114], [8.397, 4.101, 1.206]], "O": [[3.479, 7.41, 1.911], [8.519, 8.246, 3.286], [1.569, 7.518, 6.908], [0.873, 5.438, 1.694], [3.527, 1.549, 7.515], [4.82, 0.559, 5.277], [3.878, 9.609, 0.425], [2.932, 9.609, 7.87], [1.12, 2.389, 7.855], [1.059, 3.623, 3.359], [5.967, 2.334, 3.447], [10.169, 1.494, 5.807], [7.255, 8.659, 5.799], [9.496, 1.426, 9.009], [2.057, 10.249, 5.39], [7.102, 1.736, 6.581], [1.596, 9.531, 2.112], [0.995, 4.853, 6.6], [4.78, 3.181, 6.162], [10.262, 7.696, 1.31], [3.806, 0.501, 2.919], [5.939, 8.203, 9.196], [0.388, 0.813, 3.605], [4.366, 8.381, 5.914], [7.695, 0.269, 3.928], [5.474, 6.365, 3.826], [6.114, 0.512, 1.775], [10.0, 9.365, 5.06], [9.91, 3.829, 4.802], [8.878, 6.204, 6.325], [3.595, 4.13, 8.318], [6.428, 5.968, 7.946], [5.773, 2.539, 8.553], [2.357, 7.76, 4.569], [10.043, 4.075, 0.025], [8.913, 5.407, 2.79], [5.638, 10.429, 7.492], [3.832, 4.629, 2.481], [8.388, 6.067, 0.227], [6.37, 4.358, 1.721], [4.426, 2.295, 0.851], [4.656, 5.566, 10.323], [2.474, 3.786, 10.443], [8.908, 2.672, 2.557], [8.412, 9.725, 8.289], [2.228, 2.175, 5.096], [7.039, 4.386, 5.114], [0.525, 10.503, 7.567], [5.573, 9.379, 3.91], [0.32, 6.251, 4.41], [3.139, 5.13, 5.397], [9.915, 7.498, 9.14], [9.145, 3.619, 7.359], [3.516, 6.981, 8.711], [1.714, 1.958, 1.437], [7.429, 2.356, 0.452], [8.26, 9.568, 0.36], [2.412, 0.987, 9.702], [6.273, 7.474, 1.553], [1.584, 8.471, 10.142], [1.36, 5.907, 9.401], [5.196, 0.547, 9.941], [10.446, 0.465, 0.714]], "Y": [[8.399, 0.684, 1.659], [4.955, 4.225, 4.341], [0.313, 8.186, 3.379], [0.559, 2.28, 10.203], [8.038, 7.67, 7.879], [8.071, 2.437, 4.661], [7.31, 0.799, 8.827], [7.732, 6.354, 4.469], [10.136, 9.696, 9.591], [6.871, 3.984, 7.3]]}}, "structure_relaxed_by_dft": {"cubic_cell_side_angstrom": 10.702, "positions_angstrom": {"Al": [[2.653, 8.754, 6.239], [8.294, 9.441, 4.591], [5.219, 6.634, 8.97], [0.983, 0.478, 1.997], [9.957, 4.806, 6.317], [1.713, 6.216, 5.576], [10.56, 4.923, 3.331], [5.658, 9.569, 5.864], [10.088, 2.102, 7.491], [0.467, 2.383, 4.441], [2.078, 0.584, 7.983], [5.255, 1.542, 6.821], [1.779, 7.495, 8.672], [5.706, 0.468, 3.539], [3.133, 0.726, 4.551], [2.992, 5.254, 9.497], [0.286, 10.589, 5.757], [6.011, 2.533, 1.617], [2.53, 8.625, 0.933], [4.475, 0.436, 1.086]], "Hf": [[4.246, 7.905, 3.809], [2.2, 3.866, 1.754], [8.186, 7.853, 1.251], [10.477, 6.158, 10.674], [3.965, 2.372, 9.52], [5.083, 5.948, 1.534], [2.675, 3.52, 6.646], [4.512, 9.569, 9.111], [8.389, 4.101, 1.201]], "O": [[3.476, 7.406, 1.912], [8.519, 8.262, 3.265], [1.565, 7.508, 6.911], [0.87, 5.436, 1.69], [3.523, 1.548, 7.507], [4.836, 0.559, 5.277], [3.872, 9.604, 0.427], [2.916, 9.603, 7.865], [1.123, 2.388, 7.842], [1.059, 3.62, 3.352], [5.982, 2.333, 3.445], [10.166, 1.498, 5.798], [7.246, 8.654, 5.794], [9.496, 1.417, 9.006], [2.063, 10.247, 5.382], [7.103, 1.73, 6.582], [1.596, 9.521, 2.121], [0.993, 4.843, 6.6], [4.779, 3.173, 6.162], [10.254, 7.698, 1.302], [3.824, 0.497, 2.923], [5.938, 8.207, 9.218], [0.353, 0.801, 3.596], [4.358, 8.386, 5.908], [7.685, 0.267, 3.935], [5.461, 6.362, 3.819], [6.122, 0.52, 1.769], [9.992, 9.354, 5.061], [9.906, 3.83, 4.794], [8.87, 6.197, 6.321], [3.602, 4.131, 8.312], [6.435, 5.971, 7.966], [5.763, 2.529, 8.546], [2.349, 7.75, 4.57], [10.042, 4.072, 0.021], [8.91, 5.407, 2.781], [5.621, 10.424, 7.501], [3.829, 4.623, 2.483], [8.383, 6.066, 0.209], [6.365, 4.355, 1.713], [4.421, 2.297, 0.858], [4.64, 5.577, 10.331], [2.471, 3.78, 10.432], [8.918, 2.684, 2.558], [8.408, 9.718, 8.277], [2.228, 2.169, 5.082], [7.035, 4.394, 5.117], [0.521, 10.514, 7.545], [5.575, 9.372, 3.907], [0.315, 6.241, 4.412], [3.144, 5.135, 5.407], [9.925, 7.501, 9.134], [9.137, 3.607, 7.342], [3.519, 6.993, 8.703], [1.719, 1.947, 1.444], [7.434, 2.356, 0.452], [8.257, 9.593, 0.351], [2.401, 0.989, 9.692], [6.288, 7.459, 1.581], [1.586, 8.475, 10.141], [1.367, 5.911, 9.407], [5.175, 0.547, 9.946], [10.447, 0.458, 0.716]], "Y": [[8.416, 0.692, 1.682], [4.953, 4.218, 4.344], [0.303, 8.17, 3.375], [0.558, 2.277, 10.198], [8.051, 7.658, 7.875], [8.062, 2.44, 4.678], [7.305, 0.784, 8.848], [7.723, 6.361, 4.462], [10.137, 9.707, 9.576], [6.86, 3.989, 7.307]]}}, "run_times": ["melt and quench on the learned potential PET-MAD-S 1.6 (with VASP's single points, to correct its pressure), 6 runs (97 to 102 atoms): 7,751 to 8,494 s each on 4 vCPUs (AMD EPYC).", "r²SCAN+rVV10 relaxation in VASP, 6 runs (97 to 102 atoms): 238 to 437 s each on 16 vCPUs (AMD EPYC, Intel Xeon).", "r²SCAN response to a field in VASP, 4 runs (97 to 102 atoms): 790 to 5,151 s each on 16 vCPUs (AMD EPYC, Intel Xeon).", "r²SCAN+rVV10 force constants in VASP, 4 runs (97 to 102 atoms): 524 to 839 s each on 16 vCPUs (AMD EPYC, Intel Xeon).", "r²SCAN+rVV10 elastic constants in VASP, 6 runs (97 to 102 atoms): 903 to 4,817 s each on 16 vCPUs (AMD EPYC, Intel Xeon).", "HSE06 levels in VASP, 4 runs (97 to 102 atoms): 187 to 533 s each on 16 vCPUs (AMD EPYC, Intel Xeon).", "r²SCAN optical spectrum in VASP, 4 runs (97 to 102 atoms): 656 to 1,270 s each on 16 vCPUs (AMD EPYC, Intel Xeon)."]}